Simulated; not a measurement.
{"formula": "Ti5FeIr4", "space_group": "P4/mmm", "property": "magnetic moments under pressure", "method": {"name": "r²SCAN, from cells of slightly less and more volume with the shape and atoms relaxed, at 0 K", "program": "dft", "known_error": "In our tests of r²SCAN on three strongly magnetic metals, the net moment's fall with pressure was within 12% of the measured one in two of them, but three times too small in YFe₂, and in 29 crystals whose d ln m/d ln V was 1 or more, another meta-GGA found no magnetic order in half, and typically differed by a factor of two in the rest."}, "notes": ["The values leave out spin–orbit coupling.", "The remaining notes are on the crystal's structure and ground state.", "r²SCAN puts the magnetic metals Cr, Fe and Co too low in energy beside many of their compounds, so one that has been made can seem unstable, most of all where that element is among its competing phases.", "r²SCAN can give a metal moments that are too large, or that the real one lacks, and can choose the wrong order."], "caution": "Some of these results are doubtful; see the notes after them.", "values": {"log_moment_slope_with_log_volume": null, "hydrostatic_bulk_modulus_GPa": 211}, "structure": {"cell": {"a": 2.961, "c": 16.594}, "sites": [["Ti", "1a", 0, 0, 0], ["Ti", "2g", 0, 0, 0.2072], ["Ti", "2g", 0, 0, 0.4109], ["Fe", "1d", 0.5, 0.5, 0.5], ["Ir", "2h", 0.5, 0.5, 0.1062], ["Ir", "2h", 0.5, 0.5, 0.3094]], "relaxed_in": "r²SCAN", "starting_structure": "a calculated one from the Alexandria database"}, "ground_state": {"method": "r²SCAN", "program": "dft", "energy_above_hull_meV_per_atom": 38, "magnetic_order": "ferromagnetic"}, "notes_on_the_results": {"notes": ["With 2% less and more volume (steps of 0.02 in ln V), and the shape and atoms relaxed, in the same magnetic order, the pressure changes by +4.60 and −3.83 GPa, which is a bulk modulus of 211 GPa. Each 1% of volume changes a by 0.34% and c by 0.32%.", "The integral of the spin density's size, which is 0.35 μB per atom, changes by −7.28% when squeezed and by +19.23% when stretched. Those make no single slope, as where the spin state changes. The squeezed side alone gives a d ln m/d ln V of 3.64 and the stretched side 9.62, and neither counts as a result."]}, "run_times": {"this_property": ["r²SCAN relaxation in a fixed cell, 7 runs (10 atoms, 576 k-points, spin-polarised): from 42 s (5 steps) to 3.0 min (10 steps) on 16 vCPUs (Intel Xeon), summing to 8.7 min."]}}